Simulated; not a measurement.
{"material": "amorphous As₂₅Sn₇Se₆₈", "nominal_atomic_percent": {"As": 25.0, "Se": 68.0, "Sn": 7.0}, "how_its_cells_were_made": "A learned potential (a NEP) cooled 6 melts of about 100 atoms (starting temperature 1200 K) at 0.7 K/ps, under 0.3 GPa, and another, PET-MAD, annealed them. VASP, in r²SCAN+rVV10 without spin, then relaxed each glass's atoms and volume at 0 K. The melts were cooled under a load, which was chosen to bring six trial glasses near their measured densities. So fast a quench leaves more disorder than a real glass has, and the composition may really crystallise or unmix.", "cell": "Number 6 of 6. One cell's values scatter about the glass's.", "atoms_in_the_cell": {"As": 26, "Se": 70, "Sn": 7}, "structure": {"method": "A learned potential's quench, last relaxed in r²SCAN+rVV10 by our DFT code.", "cubic_cell_side_angstrom": 14.538, "positions_angstrom": {"As": [[1.04, 0.81, 13.2], [3.75, 0.94, 10.29], [6.97, 10.61, 12.59], [12.69, 4.97, 5.69], [8.73, 3.41, 8.89], [3.36, 13.85, 1.18], [7.35, 4.59, 12.09], [11.39, 4.59, 0.8], [8.88, 8.06, 11.93], [11.12, 10.14, 8.24], [13.32, 13.47, 8.07], [13.45, 7.48, 8.92], [12.03, 7.71, 13.61], [8.48, 7.66, 14.4], [9.75, 2.44, 13.15], [13.05, 1.56, 0.6], [3.5, 4.03, 0.72], [10.37, 13.49, 2.42], [4.15, 6.99, 12.98], [14.28, 10.33, 6.75], [4.87, 8.35, 6.83], [3.21, 4.05, 4.58], [5.67, 6.01, 2.87], [1.2, 6.05, 7.19], [11.11, 14.25, 11.14], [4.31, 0.69, 5.48]], "Se": [[12.74, 3.52, 13.65], [7.21, 7.69, 7.05], [14.01, 8.3, 5.37], [4.52, 13.26, 4.13], [4.41, 9.55, 8.84], [3.54, 5.47, 7.44], [0.18, 14.08, 4.74], [13.01, 9.59, 12.36], [14.22, 10.89, 13.9], [11.83, 3.1, 4.4], [5.64, 4.23, 4.46], [2.4, 9.2, 2.28], [2.61, 13.55, 13.45], [12.18, 11.95, 2.8], [6.87, 4.68, 9.73], [9.79, 4.64, 12.12], [2.86, 1.76, 3.88], [7.2, 2.31, 7.37], [6.51, 0.92, 2.27], [13.82, 7.19, 0.58], [0.22, 9.51, 8.97], [5.02, 0.95, 0.45], [6.62, 8.58, 11.29], [1.58, 7.31, 5.16], [0.19, 4.44, 10.39], [11.7, 12.98, 6.35], [14.26, 6.66, 11.07], [2.12, 10.54, 6.26], [10.85, 8.32, 6.62], [11.29, 8.27, 9.79], [9.59, 5.27, 7.62], [2.5, 5.2, 2.57], [3.68, 2.44, 12.16], [12.57, 1.56, 10.5], [11.82, 4.56, 7.89], [13.81, 13.65, 2.59], [1.47, 14.37, 10.34], [8.37, 13.54, 13.82], [9.31, 10.42, 12.09], [4.8, 11.87, 0.96], [3.45, 3.25, 8.3], [4.11, 6.43, 10.61], [8.6, 12.01, 3.17], [6.98, 9.48, 0.24], [5.24, 10.43, 5.68], [8.08, 6.22, 3.06], [5.13, 13.75, 11.14], [2.02, 12.1, 10.21], [8.86, 10.83, 8.86], [0.28, 3.97, 6.3], [0.9, 1.75, 0.96], [10.43, 12.74, 0.12], [5.93, 9.6, 3.6], [12.42, 12.53, 10.12], [7.39, 2.24, 12.61], [8.79, 1.42, 5.88], [2.34, 5.56, 13.72], [13.03, 3.93, 2.56], [5.8, 4.84, 0.75], [2.76, 8.95, 12.61], [12.51, 1.22, 8.21], [2.64, 14.3, 6.99], [10.53, 8.66, 0.69], [1.14, 11.26, 2.36], [5.97, 13.15, 9.01], [8.16, 11.81, 6.83], [13.42, 14.28, 13.55], [9.14, 0.02, 9.79], [9.63, 2.96, 1.02], [10.27, 9.19, 4.53]], "Sn": [[7.89, 8.23, 4.63], [1.14, 8.89, 0.04], [3.67, 12.06, 8.22], [9.53, 13.95, 7.33], [2.76, 4.29, 10.61], [7.01, 13.07, 1.46], [2.09, 12.42, 4.48]]}}, "density": {"method": "The volume that VASP's r²SCAN+rVV10 gave after the learned potential's quench.", "known_error": "It was about 4% under the measured density in 32 chalcogenide glasses and films.", "g_per_cm3": 4.49}, "thermal_conductivity": {"method": "Calculated by the harmonic theory of Allen and Feldman, in r²SCAN+rVV10 without spin, by our plane-wave PAW DFT code. That relaxed the cell's atoms again at its volume, to 0.003 eV/Å, and found its force constants by perturbation theory, at 300 eV and Γ. They were interpolated to 4×4×4 wavevectors, with the long-ranged forces of the Born charges. A mode's diffusivity sums its couplings to the others by the heat flux, and we gave that sum's delta function a Gaussian's standard deviation of 0.36 meV, which is four spacings of the lower half of the modes. The modes have Bose–Einstein statistics, and the structure is frozen at every temperature. Anharmonicity, the long free paths of sound waves, any electrons' heat and a film's interfaces are left out.", "known_error": "It usually reads low, and it failed its check on changes. For about 35 chalcogenide glasses and films at room temperature, it gave a median of about 0.75 of the measured value, and 0.6 to 1.15 for eight in ten. Most bulk selenides read about 0.7, as did Ge₂Sb₂Te₅, the best-measured film, while one laboratory's films and two Te-rich glasses mostly read high. It followed the changes among bulk Ge–Ga–Se glasses, but among like tellurides it did worse than assuming none. Other temperatures are unchecked, and many such glasses soften or crystallise below 600 K.", "at_300_k_w_per_m_k": 0.139, "along_x_y_and_z_at_300_k_w_per_m_k": [0.146, 0.133, 0.139], "by_temperature_w_per_m_k": {"100 K": 0.127, "150 K": 0.134, "200 K": 0.137, "250 K": 0.138, "300 K": 0.139, "400 K": 0.14, "500 K": 0.141, "600 K": 0.141}}, "dielectric_response": {"method": "Perturbation theory in r²SCAN+rVV10 by our DFT code, on one shifted k-point, with the ions' part from the harmonic modes at Γ. One soft mode can dominate that part in a cell.", "known_error": "These weren't checked against measurements, and defect levels in a quenched cell's gap can inflate them. In 99 chalcogenide cells the electronic constant was a median 6% above that of a method in VASP, and the static one 9%. In this cell, the program warned that the k-points may be too few for this response.", "electronic_dielectric_constant": 8.0, "static_dielectric_constant": 11.8, "mean_born_charges_e": {"As": 1.61, "Se": -0.9, "Sn": 3.01}}, "run_times": ["r²SCAN+rVV10 relaxation, perturbation theory with a field and Allen–Feldman sums in our DFT code (103 atoms): 1,247 s on 16 vCPUs (AMD EPYC)."]}